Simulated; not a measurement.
{"material": "amorphous SiO₂/largely crystalline HfO₂ with an oxide layer of 75% B and 25% Ba", "family": "dipole layers between amorphous silica and largely crystalline hafnia", "design": {"dopant": "B", "codopant": "Ba", "share": 25}, "added_cations_1e14_per_cm2": {"B": 5.44, "Ba": 1.81}, "method": "Learned potentials made this structure. NEP89 quenched the two films, and PET-MAD relaxed them, and then, with every mass set to 25 u, melted the middle of the stack at 5000 K, held it at 3200 K for 4.5 ps, cooled it to 1400 K in 9 ps and then to 100 K, and relaxed it. r²SCAN at 500 eV (PAW, Γ point, dipole correction) then relaxed it for up to 12 steps, towards 0.12 eV/Å. Atoms tagged 0 stayed where the potentials put them, and those tagged 2 moved as one body. The undoped stacks' and crystalline oxides' values were calculated beforehand in the DFT code, with the same PAW files. A threshold shift is the vacuum step of a blank, which is the same stack with a layer of HfO₂, less this stack's.", "check_against_measurements": "This method missed its check: for six elements, differences between mean shifts were 0.32 V off, where 0.25 was allowed and predicting no change gives 0.44. That supports a large change's direction, and not its size. The other quantities are unchecked. No measured shift was compared for B. No measured shift was compared for Ba.", "limits": "There is no silicon channel, gate metal or fixed charge, and the layer was put at the interface by hand. The potentials have no explicit long-range electrostatics. PET-MAD's energies favour large dipoles more than r²SCAN's do, so it probably exaggerates differences between layers. The slab's free faces can set its gap. The melt's height is fixed by an assumed volume for each oxide, which the added thickness mostly repeats.", "note": "This is one small glass. Its step scatters from glass to glass by 0.6 to 1.2 V, depending on the layer, so only the mean of many is a prediction. A state's shares are as the DFT code divides it among the atoms, and another division would give other shares.", "zero_of_the_shifts": "The blank only adds HfO₂ to HfO₂, which should shift nothing, yet its vacuum step lies 0.26 ± 0.05 V from that of the stack with no layer, for an unknown cause. So the zero of these shifts is unsure by about that much, and those from the blank were mostly more negative than the measured ones.", "threshold_shift_of_all_cells_V": {"mean": -0.662, "standard_error": 0.083, "cells": 128, "mean_from_the_stack_with_no_layer": -0.397}, "r2SCAN": {"vacuum_step_hafnia_less_silica_eV": -0.684, "slab_gap_eV": 4.404, "highest_filled_state_shares": {"O": 0.95, "Si": 0.0, "Hf": 0.05, "B": 0.0, "Ba": 0.0}, "lowest_empty_state_shares": {"O": 0.56, "Si": 0.02, "Hf": 0.16, "B": 0.02, "Ba": 0.23}, "threshold_shift_V": -0.546, "largest_force_left_eV_per_angstrom": 0.062, "dopants": {"B": {"effective_coordination_number": 2.63, "oxygen_bond_angstrom": 1.332, "share_of_its_oxygens_on_Si": 0.15, "share_of_its_oxygens_on_Hf": 0.54}, "Ba": {"effective_coordination_number": 5.27, "oxygen_bond_angstrom": 2.728, "share_of_its_oxygens_on_Si": 0.0, "share_of_its_oxygens_on_Hf": 1.0}}, "Si_O_Si_bridges": 47, "oxygens_on_one_Si": 2, "O_O_bonds": 0}, "structure_from_the_learned_potentials": {"cell_angstrom": [10.5, 10.5, 29.0], "elements": "O Si O O Si Si O O O O O Si O Si O Si O O Si O O O O Si Si O Si O Si O Si O O O Si Si O O Si O O O Si O Si O Si Si Si O O O Si Si O O O Si O O O O O O O Si O O O O O O O O O Hf Hf O O O O O O O O Hf O O O O O O O Hf O O O O O O Hf Hf O O O O Hf O Hf Hf O O O Hf Hf O O O O Hf O O O Hf O Hf O O O Hf Hf Hf O Hf O Hf O Hf Hf Hf Hf O O Hf O B O O O B O Ba B O Ba B O O O B O O B", "tags": "1000001100100110001011011011110010101011100100010011000011100010000010102122111222221221122212122111122111111221111212211121222222222211112211111111111111111111111", "positions_angstrom": [[8.435, 9.382, 9.68], [5.124, 1.172, 6.278], [5.323, 3.706, 8.616], [8.865, 1.651, 5.98], [7.66, 2.62, 6.499], [10.136, 1.412, 6.951], [7.97, 1.056, 12.358], [3.876, 0.577, 10.38], [8.237, 4.099, 6.247], [4.528, 6.225, 8.622], [10.498, 7.632, 12.804], [8.641, 9.618, 8.107], [7.549, 8.554, 5.256], [3.817, 1.292, 11.854], [1.327, 4.413, 11.871], [0.167, 6.698, 8.642], [8.772, 8.165, 7.405], [3.753, 8.69, 9.083], [2.942, 10.05, 9.503], [9.89, 0.076, 7.829], [9.82, 3.96, 10.234], [5.264, 1.116, 12.569], [0.75, 8.021, 7.845], [9.601, 6.936, 11.664], [1.511, 10.062, 12.165], [2.434, 0.303, 8.141], [7.327, 8.604, 10.578], [8.155, 7.644, 11.576], [2.38, 3.619, 10.924], [3.233, 4.537, 9.964], [5.025, 7.752, 8.666], [9.002, 6.321, 5.437], [6.365, 1.76, 10.311], [10.246, 2.674, 7.979], [9.513, 1.32, 11.95], [6.013, 2.256, 8.812], [10.494, 0.139, 12.502], [3.163, 4.462, 7.218], [10.44, 2.622, 9.569], [1.508, 2.558, 10.025], [6.474, 9.723, 11.348], [3.552, 1.296, 5.897], [1.809, 5.321, 6.916], [1.895, 8.866, 13.172], [9.44, 5.14, 6.465], [1.423, 5.681, 8.469], [2.34, 0.419, 6.532], [10.223, 4.159, 11.798], [8.935, 7.883, 5.797], [7.305, 10.165, 7.383], [1.712, 9.75, 10.568], [9.885, 2.781, 12.606], [4.047, 4.688, 8.61], [1.264, 8.144, 6.296], [5.156, 1.198, 7.915], [0.493, 4.634, 6.196], [6.269, 7.791, 9.693], [6.543, 0.807, 11.621], [9.691, 1.398, 10.338], [9.471, 5.82, 7.943], [0.996, 1.225, 6.126], [10.416, 8.448, 5.393], [9.38, 5.431, 12.282], [2.024, 6.709, 6.05], [6.22, 2.295, 5.787], [6.49, 9.203, 6.335], [7.465, 2.416, 8.104], [5.609, 8.139, 7.19], [10.297, 6.978, 10.193], [2.268, 9.375, 6.009], [3.508, 2.866, 11.787], [5.518, 10.246, 5.6], [4.384, 5.007, 23.694], [5.403, 6.686, 12.242], [6.869, 10.255, 21.927], [8.344, 3.256, 23.313], [9.491, 6.819, 19.53], [8.249, 1.447, 19.97], [8.126, 5.922, 18.408], [1.619, 3.252, 21.928], [4.386, 8.504, 23.691], [6.866, 3.257, 21.931], [9.591, 3.264, 21.726], [4.387, 1.506, 23.691], [4.739, 5.208, 16.363], [5.754, 5.007, 22.221], [4.344, 10.258, 21.734], [7.008, 4.805, 15.982], [0.162, 10.289, 17.974], [1.619, 6.752, 21.93], [1.944, 1.5, 23.741], [9.639, 1.508, 23.68], [6.924, 8.396, 16.28], [0.505, 5.003, 22.213], [2.964, 8.48, 19.858], [7.198, 8.507, 23.742], [1.944, 5.0, 23.743], [1.963, 4.92, 16.161], [5.469, 8.631, 20.078], [5.501, 1.485, 20.153], [2.961, 6.933, 15.858], [0.508, 8.502, 22.21], [4.34, 6.758, 21.735], [3.062, 4.953, 19.572], [5.613, 6.875, 18.243], [7.962, 10.428, 17.947], [9.501, 3.137, 19.564], [0.114, 2.909, 17.907], [9.339, 10.221, 19.557], [0.509, 1.502, 22.21], [7.199, 1.505, 23.741], [2.897, 6.974, 17.878], [10.323, 4.979, 20.004], [4.048, 10.26, 19.629], [4.134, 3.345, 19.683], [1.944, 8.504, 23.741], [2.675, 10.271, 18.083], [6.868, 6.755, 21.931], [1.621, 10.253, 21.925], [6.608, 8.707, 18.317], [10.41, 7.245, 17.805], [3.053, 7.028, 11.396], [9.637, 5.008, 23.687], [1.475, 1.413, 18.345], [9.639, 8.504, 23.682], [8.345, 6.754, 23.314], [4.339, 3.261, 21.736], [9.592, 6.757, 21.726], [7.197, 5.005, 23.744], [3.09, 3.252, 23.32], [8.345, 10.254, 23.311], [5.756, 1.505, 22.22], [9.595, 10.256, 21.726], [3.091, 10.252, 23.317], [0.248, 8.557, 20.041], [6.396, 4.952, 18.007], [2.953, 1.67, 19.707], [4.068, 6.73, 19.578], [3.091, 6.752, 23.32], [5.757, 8.506, 22.219], [6.761, 1.554, 18.592], [0.284, 1.455, 20.047], [5.608, 4.945, 20.04], [1.577, 8.514, 18.265], [5.533, 5.268, 14.109], [4.18, 6.835, 11.814], [7.891, 3.34, 18.316], [4.673, 7.892, 15.477], [6.594, 7.404, 14.177], [2.41, 3.845, 16.647], [1.672, 8.415, 16.192], [9.631, 9.115, 15.821], [5.755, 5.062, 15.485], [2.695, 2.693, 17.087], [9.65, 4.923, 16.431], [5.868, 6.439, 13.538], [2.567, 0.685, 12.654], [5.381, 3.089, 18.102], [8.194, 8.48, 19.574], [6.032, 7.926, 15.362], [5.446, 10.382, 18.151], [1.815, 6.696, 14.131], [1.304, 7.639, 13.342]]}, "structure_after_r2SCAN": {"cell_angstrom": [10.5, 10.5, 29.0], "elements": "O Si O O Si Si O O O O O Si O Si O Si O O Si O O O O Si Si O Si O Si O Si O O O Si Si O O Si O O O Si O Si O Si Si Si O O O Si Si O O O Si O O O O O O O Si O O O O O O O O O Hf Hf O O O O O O O O Hf O O O O O O O Hf O O O O O O Hf Hf O O O O Hf O Hf Hf O O O Hf Hf O O O O Hf O O O Hf O Hf O O O Hf Hf Hf O Hf O Hf O Hf Hf Hf Hf O O Hf O B O O O B O Ba B O Ba B O O O B O O B", "tags": "1000001100100110001011011011110010101011100100010011000011100010000010102122111222221221122212122111122111111221111212211121222222222211112211111111111111111111111", "positions_angstrom": [[8.419, 9.386, 9.682], [5.124, 1.172, 6.278], [5.323, 3.706, 8.616], [8.865, 1.651, 5.98], [7.66, 2.62, 6.499], [10.136, 1.412, 6.951], [7.952, 1.091, 12.366], [3.896, 0.551, 10.386], [8.237, 4.099, 6.247], [4.528, 6.225, 8.622], [10.297, 7.855, 12.713], [8.641, 9.618, 8.107], [7.549, 8.554, 5.256], [3.821, 1.274, 11.858], [1.366, 4.367, 11.905], [0.167, 6.698, 8.642], [8.772, 8.165, 7.405], [3.753, 8.69, 9.083], [2.938, 10.052, 9.506], [9.89, 0.076, 7.829], [9.888, 4.027, 10.221], [5.266, 1.122, 12.583], [0.75, 8.021, 7.845], [9.521, 6.985, 11.622], [1.477, 10.102, 12.149], [2.434, 0.303, 8.141], [7.294, 8.62, 10.569], [8.026, 7.591, 11.562], [2.391, 3.589, 10.922], [3.223, 4.523, 9.954], [5.025, 7.752, 8.666], [9.002, 6.321, 5.437], [6.357, 1.77, 10.311], [10.246, 2.674, 7.979], [9.486, 1.387, 11.933], [6.013, 2.256, 8.812], [10.493, 0.238, 12.456], [3.163, 4.462, 7.218], [10.44, 2.654, 9.569], [1.505, 2.534, 10.028], [6.468, 9.745, 11.351], [3.552, 1.296, 5.897], [1.809, 5.321, 6.916], [1.817, 8.87, 13.125], [9.44, 5.14, 6.465], [1.423, 5.681, 8.469], [2.34, 0.419, 6.532], [10.258, 4.21, 11.8], [8.935, 7.883, 5.797], [7.305, 10.165, 7.383], [1.693, 9.797, 10.549], [9.832, 2.846, 12.588], [4.047, 4.688, 8.61], [1.264, 8.144, 6.296], [5.156, 1.198, 7.915], [0.493, 4.634, 6.196], [6.252, 7.805, 9.684], [6.533, 0.826, 11.623], [9.617, 1.471, 10.317], [9.471, 5.82, 7.943], [0.996, 1.225, 6.126], [10.416, 8.448, 5.393], [9.428, 5.491, 12.275], [2.024, 6.709, 6.05], [6.22, 2.295, 5.787], [6.49, 9.203, 6.335], [7.465, 2.416, 8.104], [5.609, 8.139, 7.19], [10.192, 7.015, 10.148], [2.268, 9.375, 6.009], [3.539, 2.847, 11.758], [5.518, 10.246, 5.6], [3.324, 5.072, 23.763], [4.653, 6.824, 12.221], [5.808, 10.321, 21.996], [7.283, 3.322, 23.383], [8.459, 6.907, 19.612], [7.212, 1.518, 20.032], [7.08, 6.029, 18.496], [0.558, 3.318, 21.997], [3.326, 8.57, 23.76], [5.805, 3.323, 22.0], [8.53, 3.33, 21.795], [3.326, 1.571, 23.76], [3.695, 5.3, 16.361], [4.693, 5.072, 22.29], [3.283, 10.324, 21.803], [5.983, 4.916, 16.046], [-0.854, 10.354, 18.036], [0.558, 6.818, 21.999], [0.884, 1.566, 23.81], [8.578, 1.574, 23.749], [6.053, 8.436, 16.393], [-0.555, 5.069, 22.282], [1.927, 8.552, 19.92], [6.138, 8.573, 23.811], [0.883, 5.066, 23.812], [0.922, 5.016, 16.248], [4.431, 8.683, 20.152], [4.464, 1.56, 20.21], [2.119, 6.972, 15.972], [-0.552, 8.568, 22.28], [3.28, 6.824, 21.805], [2.027, 5.01, 19.652], [4.572, 6.936, 18.307], [6.952, 10.486, 18.026], [8.47, 3.196, 19.637], [-0.927, 2.943, 17.968], [8.316, 10.289, 19.631], [-0.552, 1.568, 22.279], [6.139, 1.571, 23.81], [1.875, 7.01, 17.981], [9.27, 5.047, 20.049], [3.017, 10.316, 19.696], [3.087, 3.393, 19.735], [0.884, 8.57, 23.811], [1.657, 10.338, 18.13], [5.807, 6.821, 22.001], [0.561, 10.319, 21.994], [5.595, 8.755, 18.416], [9.351, 7.348, 17.863], [2.395, 6.982, 11.117], [8.577, 5.074, 23.756], [0.45, 1.473, 18.443], [8.578, 8.57, 23.751], [7.284, 6.82, 23.384], [3.278, 3.327, 21.805], [8.531, 6.823, 21.795], [6.136, 5.071, 23.813], [2.029, 3.318, 23.389], [7.284, 10.32, 23.381], [4.695, 1.571, 22.289], [8.534, 10.322, 21.795], [2.03, 10.318, 23.386], [-0.779, 8.624, 20.101], [5.372, 5.024, 18.091], [1.912, 1.708, 19.815], [3.037, 6.79, 19.664], [2.03, 6.818, 23.389], [4.696, 8.572, 22.288], [5.735, 1.62, 18.66], [-0.755, 1.511, 20.116], [4.559, 5.007, 20.099], [0.572, 8.565, 18.301], [4.595, 5.464, 14.144], [3.474, 6.872, 11.673], [6.874, 3.441, 18.397], [3.792, 8.025, 15.668], [5.639, 7.61, 14.228], [1.383, 3.989, 16.815], [0.695, 8.386, 16.215], [8.605, 9.211, 15.965], [4.754, 5.194, 15.519], [1.706, 2.884, 17.346], [8.634, 5.016, 16.584], [4.969, 6.622, 13.574], [2.575, 0.677, 12.658], [4.372, 3.164, 18.163], [7.16, 8.557, 19.683], [5.13, 8.044, 15.473], [4.438, 10.428, 18.232], [1.448, 6.721, 14.061], [1.059, 7.741, 13.304]]}, "run_times": ["melt and quench of 2 cells with the learned potential PET-MAD, 64 runs (163 atoms): 2,264 to 5,945 s each on 4 vCPUs (AMD EPYC, Intel Xeon).", "r²SCAN relaxation, 128 runs (163 atoms): 100 to 1,123 s each on 16 vCPUs (AMD EPYC, Intel Xeon).", "HSE06 single point, 4 runs (163 atoms): 363 to 443 s each on 16 vCPUs (AMD EPYC)."]}